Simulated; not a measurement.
{"step": "IrF6* → IrF5* + F*", "covered_by": "Al*, 12 in the cell, or 11.6 a nm²", "face": "Ir(111)", "about": "Part of a network of reactions for the thermal atomic layer deposition of Ir on itself. The slab was cut from the crystal at rev-vdW-DF2's lattice (a = 3.859 Å), and is 11.1 Å thick, with its lowest 67% of atoms held. In rev-vdW-DF2's tests of this slab with Cl, CO and an adatom, a finer k-mesh than the energies' moved an energy of adsorption by up to 0.02 eV (1.0%), a wider cell (where the site was the same) by 0.05 eV (2.3%), and more held layers by 0.06 eV (2.9%), where the percentages are of those energies' mean size.", "method": "Plane-wave PAW DFT in our DFT code. rev-vdW-DF2 made the structures and vibrations, from starts that learned potentials proposed, and r²SCAN+rVV10, optB88-vdW and RPBE are single points on those structures. optB88-vdW is close kin to rev-vdW-DF2, so their agreement shows little. RPBE has no dispersion, so it binds large fragments too weakly, to the slab and to each other. A star marks what is adsorbed. Energies are electronic, with no zero-point energy unless they say so. PET-MAD ran with D3 dispersion. The slab is Ir96, with its lowest 64 atoms held, in a cell of 1.03 nm² by 30 Å, with a dipole correction. Its k-mesh is 2×2 shifted for structures and 3×3 shifted for energies, which are extrapolated from a Gaussian smearing of 0.2 eV. Each energy had a search for lower electronic states. rev-vdW-DF2's also tested for a magnet, and the other methods have spin only where it found one. In a bond or a structure the slab's atoms are marked (s) and the layer's (l), and z is from the slab's highest atom under the layer alone. Atoms count as bonded within 1.22 times the sum of their covalent radii plus 0.1 Å, and hollows of different stacking aren't told apart. Wavenumbers are with the slab held still, so by the reduced mass the stretch of a bond to one of its atoms is too low, by up to about half where that atom is much the lighter. The layer is held still too, so the stretch of a heavy atom's bond to one of its light atoms can be several times too low. The layer serves as the surface. Its atoms stay near their places in the lowest arrangement found in which all touch the slab, and none of the slab's moves by over about 1.8 Å. Each energy is taken against that layer alone. Whatever the equation names is added to the whole layer. Whether such a layer would form, or last at a process's temperature, isn't tested here. Each reactant and product is at its lowest found, in a cell of its own with the whole layer.", "the_layer_alone_in_rev-vdW-DF2": {"copies_by_their_bonds": {"Al to 3 Ir": 12}, "contacts_of_bonding_length_between_copies": {"Al–Al": 24}}, "search": "The learned potential PET-MAD began 18 scans and 40 guesses with the bonds half made, and refined the lowest. DFT tried 2 of its lowest paths, and a lower one may exist. Moves between sites are taken to be faster than the step.", "known_errors": ["Against 15 barriers of small molecules on Ru, Rh, Ir and NiAl, derived from measurements (three are those of functionals that match molecular beams, one of them RPBE), the mean absolute error was 0.41 eV (46% of the mean size) in rev-vdW-DF2, 0.50 (55%) in r²SCAN+rVV10, 0.35 (39%) in optB88-vdW and 0.16 (18%) in RPBE. On average rev-vdW-DF2 put the 7 from the gas 0.56 eV (77%) too low, the 5 splittings on the surface 0.29 eV (31%) too low and the 3 recombinations 0.28 eV (22%) too high. In rev-vdW-DF2, 29 differences between them of over 0.2 eV (0.87 on average) were 58% off, and 86% had the right sign. So rev-vdW-DF2 missed our pass mark (0.2 eV and 25%, with differences under 50% off and 85% right in sign). RPBE met it. Trends between faces are barely tested. No measured case had a halogen, a precursor or a large ligand, or was on Mo or a silicide.", "In all 26 whole reactions that were checked against tabulated enthalpies (of metal halides, carbonyls and RuO₄), all four methods put the way from the gaseous precursor to the film too far uphill, by a mean 1.6 to 1.9 eV a molecule (47% to 57% of the mean size). Their spread doesn't show this error, and how it's shared among the steps is unknown.", "That check is of clean faces. Among spectators only two values were checked, water's binding among O on Ru and CO's barrier to burning among O on Rh (with 0.44 of a layer, against the measured 0.5), and the mean absolute error was 0.18 eV (20% of the mean size) in rev-vdW-DF2, 0.33 (37%) in r²SCAN+rVV10, 0.18 (21%) in optB88-vdW and 0.27 (30%) in RPBE. These are too few for a pass.", "A lower arrangement may exist. A fragment that is no step's reactant has seldom had such a start.", "Of 161 random states and tops on covered faces, a search twice as long from another seed found one lower by over 0.1 eV for 29 (18%), by 1.12 eV at most, and only a higher one for 25. It found one for 1 of the 2 that had none.", "In 14 random cases with no spin in the narrower cells, VASP's r²SCAN+rVV10 gave the saddles' heights over their two ends within 0.008 eV of this program's on average (1.0% of their mean size), and 0.04 eV at worst."], "outcome": "In DFT a rough band between a minimum of the reactants and one of the products showed no saddle above both, so the top is the highest minimum on it.", "top_above_the_reactants_eV": {"covered": {"rev-vdW-DF2": 0.0, "r²SCAN+rVV10": 0.0, "optB88-vdW": 0.0, "RPBE": 0.0, "range": "0.00 eV, of values near zero (0.00 eV without RPBE)"}, "clean": {"rev-vdW-DF2": 0.17, "r²SCAN+rVV10": 0.16, "optB88-vdW": 0.18, "RPBE": 0.47}}, "top_above_the_free_molecule_eV": {"covered": {"rev-vdW-DF2": -6.87, "r²SCAN+rVV10": -7.47, "optB88-vdW": -7.23, "RPBE": -5.66, "range": "1.81 eV, 27% of their mean size (0.60 eV without RPBE)", "signs": "agree"}, "clean": {"rev-vdW-DF2": -2.17, "r²SCAN+rVV10": -2.75, "optB88-vdW": -2.34, "RPBE": -0.74}}, "rise_of_the_top_from_the_clean_face_eV": {"rev-vdW-DF2": -4.7, "r²SCAN+rVV10": -4.71, "optB88-vdW": -4.89, "RPBE": -4.92, "range": "0.22 eV, 5% of their mean size (0.19 eV without RPBE)", "signs": "agree"}, "rates": {"about": "By transition-state theory, at kT/h over the highest in free energy of the top and the two sides, with no tunnelling, diffusion or count of equivalent paths. Where two fragments meet, a constant is per site, and is to be multiplied by both coverages. The adsorbate's atoms vibrate harmonically on a rigid slab, with imaginary modes and those under 50 cm⁻¹ raised to that, which understates the entropy of what is loosely bound. They leave out the layer's own vibrations and the entropy of its arrangements. The products apart have no energy here, so no rise to them is counted.", "°C": [200, 300, 400], "forward": {"rev-vdW-DF2_zero_point_change_to_the_top_eV": 0.0, "rev-vdW-DF2_prefactor_over_the_top_at_300_°C_per_s": "1.2e+13", "log10_rate_constant_per_s": {"rev-vdW-DF2": [13.0, 13.1, 13.1], "r²SCAN+rVV10": [13.0, 13.1, 13.1], "optB88-vdW": [13.0, 13.1, 13.1], "RPBE": [13.0, 13.1, 13.1], "range": [0.0, 0.0, 0.0], "range_without_RPBE": [0.0, 0.0, 0.0]}}, "from_the_gas": {"about": "Of an ideal gas that is trapped at every collision, and then either leaves or takes this step, on 15 sites a nm².", "collisions_per_site_and_s_at_10_Pa": [4600.0, 4200.0, 3900.0], "log10_chance_per_collision": {"rev-vdW-DF2": [0.0, 0.0, 0.0], "r²SCAN+rVV10": [0.0, 0.0, 0.0], "optB88-vdW": [0.0, 0.0, 0.0], "RPBE": [0.0, 0.0, 0.0], "range": [0.0, 0.0, 0.0], "range_without_RPBE": [0.0, 0.0, 0.0]}}}, "in_rev-vdW-DF2": {"apart": {"IrF6*": "Ir to 2 Al; F to 1 Al (×3)"}, "along_the_path": {"before": {"eV_against_the_top_on_the_structures_mesh": 0.0, "parting_Ir1–F6_Å": 2.22, "bonded": "Ir to 2 Al; F to 1 Al (×3)"}, "top": {"eV_against_the_top_on_the_structures_mesh": 0.0, "parting_Ir1–F6_Å": 2.22, "bonded": "Ir to 2 Al; F to 1 Al (×3)"}, "after": {"eV_against_the_top_on_the_structures_mesh": -6.79, "parting_Ir1–F6_Å": 3.4, "bonded": "Ir to 3 Al; F to 1 Al (×3); F to 2 Al (×3)"}}, "at_the_top": {"bonds_to_the_slab_Å": {"Ir1–Al(l)": [2.82, 2.93], "F2–Al(l)": [1.73], "F3–Al(l)": [1.73], "F6–Al(l)": [1.74]}, "own_bonds_Å": {"Ir1–F2": 2.2, "Ir1–F3": 2.21, "Ir1–F4": 1.9, "Ir1–F5": 1.9, "Ir1–F6": 2.22, "Ir1–F7": 1.89}, "bader_charge_e": "not given, as its basins were doubtful", "work_function_eV": {"the_layer_alone": 4.6, "with_it": 6.21}, "wavenumbers_cm-1": "15 33 41 87 100 106 186 198 209 218 218 250 271 275 287 509 521 529 611 613 621", "structure_Å": "Ir1 0.00 0.00 4.43; F2 -1.83 1.00 3.72; F3 -0.01 -2.05 3.58; F4 0.01 1.67 5.33; F5 -1.41 -0.88 5.34; F6 1.73 1.08 3.55; F7 1.49 -0.82 5.25; Al(l) 1.04 0.88 1.96; Al(l) -0.32 -1.54 1.96; Al(l) -2.12 1.10 2.02"}}, "notes": ["IrF6* is bound differently on the clean face (F to 1 Ir (×3)), so the two faces' values are of unlike states.", "Past the top further bonds part, to give IrF2* + 4 F*, so the path doesn't end at the equation's products."], "doubts": ["Some of these results are doubtful; see the notes after them."], "notes_on_the_results": {"doubts": ["IrF6* moves an atom of the slab or the layer by 1.16 Å, so it doesn't simply lie on the face as that was cut.", "In rev-vdW-DF2 1 of 3 starts of IrF6* didn't stay as they were. The lowest of those became IrF3* + 3 F*, 5.79 eV below the given state, which may be short-lived.", "On PET-MAD 105 of 112 starts of IrF6* broke up, so it may split as it lands. Its state is only the lowest that stayed whole.", "The top moves an atom of the slab or the layer by 1.17 Å, so it doesn't simply lie on the face as that was cut.", "Another path has a saddle in rev-vdW-DF2, at +0.13 eV from this top."]}, "run_times": ["a search for a fragment's layers with the learned potential PET-MAD (116 atoms): 816 s on 16 vCPUs (AMD EPYC).", "anneals by molecular dynamics, and relaxations with a learned potential, and not DFT (108 atoms): 103 s on one shared H100.", "relaxations with a learned potential, and not DFT (108 atoms): 1 s on one shared H100.", "rev-vdW-DF2 relaxation of a slab in our DFT code, 5 runs (108 atoms): 67 to 110 s each on 16 vCPUs (AMD EPYC).", "rev-vdW-DF2 single point on a slab in our DFT code, with a search for lower electronic states, 4 runs (108 to 115 atoms): 109 to 1,192 s each on 16 vCPUs (AMD EPYC, Intel Xeon).", "a search for a fragment's poses with the learned potential PET-MAD (115 atoms): 2,521 s on 16 vCPUs (AMD EPYC).", "a search for a step's saddles with the learned potential PET-MAD (115 atoms): 2,538 s on 16 vCPUs (Intel Xeon).", "rev-vdW-DF2 search for a saddle and its ends in our DFT code, with the learned potential PET-MAD choosing the steps (115 atoms): 5,890 s on 16 vCPUs (AMD EPYC).", "r²SCAN+rVV10 single point on a slab in our DFT code, with a search for lower electronic states, 2 runs (108 to 115 atoms): 451 to 676 s each on 16 vCPUs (Intel Xeon).", "optB88-vdW single point on a slab in our DFT code, with a search for lower electronic states, 2 runs (108 to 115 atoms): 65 to 112 s each on 16 vCPUs (AMD EPYC, Intel Xeon).", "RPBE single point on a slab in our DFT code, with a search for lower electronic states, 2 runs (108 to 115 atoms): 79 to 104 s each on 16 vCPUs (AMD EPYC).", "rev-vdW-DF2 force constants of an adsorbate by finite differences in our DFT code, 2 runs (115 atoms): 466 to 658 s each on 16 vCPUs (AMD EPYC)."]}